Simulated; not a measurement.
{"film": "amorphous In–Ga–Zn oxide (In:Ga:Zn = 1:2:1)", "defect": "one added H", "method": "Plane-wave PAW DFT in VASP 6.6.1, with the potentials In_d, Ga_d_GW, Zn, O and H, at 450 eV, in a periodic amorphous cell of about 72 metal atoms, made self-consistent at the one k-point (¼, ¼, ¼). Each run begins with a rough one in PBEsol, which in a charged cell gives a BRMIX warning, as it starts from neutral atoms. Every run is a single point at a structure that r²SCAN relaxed in our DFT code, in a cell that a learned potential had quenched. A defect's structure is a minimum from a search about one site. It needn't be the lowest there, nor its charge the stable one. The cell has one defect for about 100 O, and a uniform background cancels any charge. Its O are matched to the perfect film's by the least movement, which also names any vacant site, and a distance from the defect is from the nearest of that site and its H. r²SCAN and LAK are meta-GGAs, and HSE06 is a screened hybrid. A shift is a core electron's binding energy, as XPS sees it, less its element's mean in the perfect cell. An initial-state shift has no hole, and is that of the depth of r²SCAN's 1s level, for the metals too. A shift with the hole comes from the cost in total energy of taking an electron from one atom's O 1s, In 3d, Ga 2p or Zn 2p shell and out of the cell, while the valence electrons relax, without spin, and the atoms and the other core electrons are held. That cost less the 1s level's depth is set against its mean over eight O, or two atoms of that metal, drawn at random from the perfect cell, and the difference is added to the initial-state shift. A defect's cell is aligned with the perfect one on the levels of the half of the atoms that lie furthest from the defect. The atoms described are any hydroxyl's O, the nearest metal to any H on metal and, where electrons are trapped, the nearby metal or pair of metals whose spheres gain most s electrons in r²SCAN. Beside an H, those must also match the metals that hold the electrons in our DFT code. If that leaves no O or no metal, the most changed one is added, which is that within 4 Å whose 1s level the defect moves most, up or down. In, Ga and Zn count as bonded to O within 2.65, 2.35 and 2.5 Å, and to H within 2.45, 2.2 and 2.25, and H to O within 1.3.", "film's_making": "The film is modelled by 8 cubic, periodic and stoichiometric cells of 171 atoms, with no surface and no hydrogen of their own. A learned potential cooled each from a melt, at 10 K/ps from 1,900 to 700 K, at no pressure. r²SCAN relaxed the cells to zero pressure, though a cube keeps a shear stress of about 1 GPa, and aged them: it put a vacancy (neutral, and +2) or a proton at each O, or a hydride beside each metal atom, relaxed, undid that and relaxed again, and kept any form that was over 0.04 eV lower with no O–O or metal–metal bond. A wider search can still find lower ones. A sputtered or ALD film isn't made so, and its structure may differ.", "known_errors": "An initial-state shift can have the wrong sign beside a defect: in our first 450 or so defects, r²SCAN's hole added 0.4 to 1.0 eV at a hydroxyl, and took 0.3 to 1.0 eV from a metal with trapped electrons, 0.2 ± 0.1 from a hydride's metal and 0.1 ± 0.2 from an O beside a vacancy. Beside a charged defect that was alone, with no free carriers, the shifts would be roughly 0.2 eV higher for each positive charge and lower for each negative one, which can be 100% of them, and that isn't added. The few drawn atoms leave the zero of the shifts with a hole unsure by about 0.04 eV, or 8% of a shift of 0.5 eV. In five defects' cells, a cutoff of 600 eV or four k-points moved r²SCAN's shifts by at most 0.01 eV, or 2% of their mean size. Between gases, such shifts were within about 5% of those of PySCF with all electrons, though each metal had only two or three gases. No larger cell was tried, and no second code has repeated a film.", "lab_check": "Against hydroxyls' measured O 1s shifts in eight crystalline hydroxides and oxyhydroxides, r²SCAN's were 14% (0.16 eV) off on average, mostly too small, which passes our bar of 25%. LAK's and HSE06's were 12% off. In amorphous InGaZnO₄, ZnGa₂O₄ and ZnAl₂O₄, seven separations of O 1s from a metal's line, less the same in that metal's own oxide, were 92% (0.23 eV) off in r²SCAN, which misses that bar, though the sources themselves scatter by 0.1 to 0.3 eV. The shifts of metal–metal bonds in GaSe and InSe had the right sign and were 33% too small, but are too few for a test. No shift at a vacancy or a hydride was checked.", "series": "XPS shifts: added H atoms in amorphous In–Ga–Zn oxide (In:Ga:Zn = 1:2:1)", "cell": {"name": "cell 2, site 124", "atoms_with_no_defect": "In18 Ga36 Zn18 O99", "side_Å": 12.88, "film's_density_g/cm³": 5.66}, "charge": "+1", "hydrogen_is": "a hydroxyl", "atoms_within_4_Å_of_the_defect_or_described_below,_by_their_numbers_in_this_cell,_xyz_in_Å": "H 171: 0.00 0.00 0.00; O 83: 0.11 0.09 -0.96; O 123: -0.97 -0.96 1.86; O 85: 0.94 1.21 2.05; In 16: 2.13 0.39 -1.53; Ga 50: -0.72 0.69 2.73; In 12: -0.57 2.04 -2.00; O 109: -2.18 1.94 -0.65; O 115: 2.04 2.33 -0.43; Ga 19: 0.29 -2.38 2.12; O 124: 1.89 -1.48 2.16; Ga 33: 1.32 2.84 1.16; O 79: 1.71 -1.84 -2.30; Ga 32: -2.71 -1.51 1.43; In 11: -0.35 -1.62 -3.05; O 126: -0.71 0.37 -3.40; O 84: 3.49 -0.36 -0.16; Ga 47: 2.30 0.18 2.81; O 114: -1.88 2.07 2.37; O 105: -0.02 -3.62 0.79; O 117: 1.41 2.06 -2.82; O 102: -3.70 -0.02 1.12; O 130: -2.88 -2.71 0.06; Ga 29: -3.79 1.11 -0.38; Zn 64: 3.29 -2.05 0.89", "about_this_form": ["The film doesn't go back once this defect is undone, so its changes include a lasting rearrangement."], "atoms": [{"line": "O 1s of atom 83", "is": "a hydroxyl's O", "neighbours_(and_how_many_O_each_metal_has)": "In at 2.12 Å (6 O), In at 2.31 Å (6 O); H at 0.967 Å", "from_the_defect_Å": 0.97, "in_the_perfect_film": "Ga at 1.89 Å (5 O), In at 2.10 Å (5 O), In at 2.18 Å (6 O)", "moved_from_there_Å": 1.82, "initial-state_shift_in_r²SCAN_eV": 0.24, "of_which_the_change_from_the_perfect_film_eV": 0.61, "shift_with_the_hole_eV": {"r²SCAN": 0.88, "LAK": 1.04, "HSE06": 0.89}}, {"line": "In 3d of atom 16", "is": "the most changed metal within 4 Å", "neighbours": "O at 2.07, 2.12, 2.21, 2.23, 2.24 and 2.40 Å; nearest metal Ga at 3.03 Å", "from_the_defect_Å": 2.66, "in_the_perfect_film": "O at 2.07, 2.10, 2.17, 2.20 and 2.24 Å; nearest metal Ga at 2.94 Å", "moved_from_there_Å": 0.11, "initial-state_shift_in_r²SCAN_eV": 0.02, "of_which_the_change_from_the_perfect_film_eV": -0.33, "shift_with_the_hole_eV": {"r²SCAN": 0.04, "LAK": 0.08, "HSE06": 0.02}}], "other_atoms_within_4_Å": {"columns": "the atom (and its neighbours), its distance from the defect in Å, its initial-state shift in r²SCAN, and the change in that from the perfect film, in eV", "rows": ["O 123 (Ga3) 2.31 0.95 0.12", "O 85 (Ga3) 2.56 0.44 0.66", "Ga 50 (4 O) 2.90 0.40 0.15", "In 12 (6 O) 2.91 -0.47 0.27", "O 109 (In2Ga) 2.99 -0.22 0.12", "O 115 (InGa2, was InGa3) 3.13 -0.31 -0.08", "Ga 19 (4 O) 3.20 0.29 -0.01", "O 124 (Ga2Zn) 3.23 0.35 -0.01", "Ga 33 (4 O, was 5 O) 3.34 -0.27 -0.02", "O 79 (In3Ga, was In2Ga) 3.41 0.20 -0.19", "Ga 32 (4 O) 3.42 0.27 -0.01", "In 11 (5 O) 3.47 -0.26 -0.08", "O 126 (In2Ga) 3.50 -0.44 -0.42", "O 84 (InGaZn) 3.52 -0.06 -0.06", "Ga 47 (4 O) 3.64 0.24 0.19", "O 114 (In3Ga) 3.67 0.15 0.00", "O 105 (In2Ga) 3.71 0.23 0.05", "O 117 (In2GaZn) 3.77 -0.12 -0.52", "O 102 (InGa2) 3.86 0.31 0.04", "O 130 (Ga3) 3.96 0.40 0.04", "Ga 29 (4 O) 3.97 -0.13 0.00", "Zn 64 (4 O) 3.98 -0.12 0.04"]}, "initial-state_shifts_in_r²SCAN_of_the_cell's_98_O_other_than_a_hydroxyl's": {"mean_change_from_the_perfect_film_of_the_13_within_4_Å_eV": -0.02, "greatest_eV": {"here": 0.95, "at_the_same_sites_in_the_perfect_film": 0.82}, "number_over_+0.8_eV": {"here": 1, "at_the_same_sites_in_the_perfect_film": 1}}, "rough_addition_to_the_shifts_beside_the_defect_if_it_were_alone,_with_no_background_or_free_carriers,_as_a_point_charge_in_the_film's_calculated_static_permittivity_eV": 0.21, "mean_seconds_for_one_hole_on_16_vCPUs,_with_the_last_two_starting_from_r²SCAN's_orbitals": {"the start in PBEsol": 214, "r²SCAN": 372, "LAK": 380, "HSE06": 2376}, "run_times": ["r²SCAN ground state, with core levels and field gradients, in VASP, 2 runs (171 to 172 atoms): 674 to 745 s each on 16 vCPUs (AMD EPYC, Intel Xeon).", "single points with a core hole in r²SCAN, then LAK, then HSE06, in VASP, 2 runs (172 atoms): 3,020 to 3,667 s each on 16 vCPUs (Intel Xeon).", "LAK ground state, with core levels and field gradients, in VASP (172 atoms): 587 s on 16 vCPUs (Intel Xeon).", "HSE06 ground state, with core levels and field gradients, in VASP (172 atoms): 4,215 s on 16 vCPUs (AMD EPYC)."]}